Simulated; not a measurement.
{"formula": "OsTe2", "space_group": "Pnnm", "property": "electronic permittivity and Born charges", "method": {"name": "HSE06 perturbation theory, with the ions held, on the structure from r²SCAN", "program": "dft", "known_error": "In our tests of HSE06 on 19 crystals without moments, the electronic permittivity was typically 2% from the measured one, and at worst 35% too low."}, "notes": ["The indices and the reflectance, at normal incidence, hold well below the gap and above the vibrations, and the polarisability is by Clausius and Mossotti's relation. A single permittivity is a mean over directions, and the single index and the reflectance follow from the mean electronic permittivity. The principal indices are listed lowest first, and the birefringence is their spread.", "Tensors have x along a and y in the plane of a and b, and a Born tensor is that of the atom at its site's listed position, with a row for each direction of the field.", "The structure's stability wasn't tested in HSE06.", "The values leave out spin–orbit coupling."], "caution": "Some of these results are doubtful; see the notes after them.", "values": {"electronic_permittivity": 14.5, "refractive_index": 3.8, "principal_refractive_indices": [3.588, 3.821, 3.992], "birefringence": 0.405, "reflectance_below_the_gap": 0.341, "electronic_polarisability_Å3_per_formula_unit": 13.6, "electronic_permittivity_tensor": [[15.9, 0, 0], [0, 14.6, 0], [0, 0, 12.9]], "born_charges_e": [{"site": "Os", "mean": -5.43, "tensor": [[-6.02, 0.37, 0], [-0.89, -5.91, 0], [0, 0, -4.37]]}, {"site": "Te", "mean": 2.72, "tensor": [[3.01, -0.41, 0], [-0.43, 2.95, 0], [0, 0, 2.18]]}]}, "structure": {"cell": {"a": 5.32, "b": 6.436, "c": 4.072}, "sites": [["Os", "2a", 0, 0, 0], ["Te", "4g", 0.2224, 0.367, 0]], "relaxed_in": "r²SCAN", "starting_structure": "a calculated one from the Materials Cloud three-dimensional crystals database, as copied in the data set Massive Atomic Diversity"}, "ground_state": {"method": "r²SCAN", "program": "dft", "energy_above_hull_meV_per_atom": 0, "magnetic_order": "none"}, "notes_on_the_results": {"notes": ["Where the gap without exact exchange is narrow or closed, as it is here, HSE06's electronic permittivity can be far off.", "The remaining notes are on the crystal's structure and ground state.", "Without spin–orbit coupling, a narrow gap in r²SCAN of a compound of Sb, Te, Hg or Tl can be too wide as well as too narrow."]}, "run_times": {"this_property": ["HSE06 single point (6 atoms, 60 k-points): 12 s on 16 vCPUs (AMD EPYC).", "HSE06 DFPT permittivity and Born charges with their ground state (6 atoms, 60 k-points, further k-points of its own for the field's response): 3.4 min on 16 vCPUs (AMD EPYC).", "Together these used 58 vCPU-minutes."]}}